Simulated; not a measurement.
{"formula": "PbB5O7F3", "space_group": "Cmc2_1", "property": "Bader charges", "method": {"name": "r²SCAN, with Bader's analysis of the density", "program": "our DFT code", "known_error": "In our tests on over 100 crystals, our DFT code's and VASP's mean charges of an element differed by 0.01 e in the median, and by about 0.3 e at most, in perchlorates, where our DFT code's match a calculation with all the electrons."}, "notes": ["A Bader charge is not an oxidation state: in a salt it's usually smaller, and in an alloy it also counts how the atoms share the space.", "Our own script averages the atoms' charges, and gives any maximum of the density on a bond between two like atoms of a non-metal or metalloid to those atoms.", "The values leave out spin–orbit coupling.", "The remaining notes are on the crystal's structure and ground state.", "The gap in r²SCAN is typically 20 to 30% too narrow, by our tests.", "With spin–orbit coupling a gap in r²SCAN is usually too narrow, so it needn't be nearer the real one than the gap without."], "structure": {"cell": {"a": 10.05, "b": 8.762, "c": 8.091}, "sites": [["Pb", "4a", 0, 0.232, 0], ["B", "4a", 0, 0.178, 0.3879], ["B", "8b", 0.1354, 0.3586, 0.5794], ["B", "8b", 0.2327, 0.2386, 0.3241], ["O", "4a", 0, 0.3136, 0.503], ["O", "8b", 0.1142, 0.1751, 0.2805], ["O", "8b", 0.1526, 0.2816, 0.7363], ["O", "8b", 0.2417, 0.3223, 0.4657], ["F", "4a", 0, 0.0471, 0.4931], ["F", "8b", 0.1327, 0.4819, 0.1036]], "relaxed_in": "r²SCAN", "starting_structure": "a measured one from the Crystallography Open Database"}, "values": {"mean_charges_e": {"Pb": 1.63, "B": 2.45, "O": -1.62, "F": -0.86}, "mean_basin_volumes_Å3": {"Pb": 20.4, "B": 1.3, "O": 14.9, "F": 15.5}}, "ground_state": {"method": "r²SCAN", "program": "our DFT code", "energy_above_hull_meV_per_atom": 0, "magnetic_order": "none"}, "run_times": {"this_property": ["Our DFT code, r²SCAN single point with Bader charges (32 atoms, 128 k-points): 34 s on 16 vCPUs (AMD EPYC)."]}}